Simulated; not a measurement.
{"formula": "Ni2MnGeO6", "space_group": "R3", "property": "band gap", "method": {"name": "HSE06, without phonons or spin–orbit coupling", "program": "dft", "known_error": "In our tests on 44 magnetic insulators of 3d metals, HSE06 missed the measured gap, mostly an edge of absorption, by 0.7 eV on average, and was usually too wide."}, "notes": ["The least direct gap is taken within one spin.", "Coordinates of k are in the reciprocal axes of the conventional cell.", "The remaining notes are on the crystal's structure and ground state.", "r²SCAN+U can choose the wrong magnetic order, or give one to a crystal that really has none."], "caution": "The crystal's structure or ground state is in some doubt; see the notes after the results.", "structure": {"cell": {"a": 4.963, "c": 13.244}, "sites": [["Ni", "3a", 0, 0, 0], ["Ni", "3a", 0, 0, 0.4997], ["Mn", "3a", 0, 0, 0.204], ["Ge", "3a", 0, 0, 0.7065], ["O", "9b", 0.0462, 0.3471, 0.7729], ["O", "9b", 0.0485, 0.6997, 0.2742]], "relaxed_in": "r²SCAN+U (U = 2.4 eV on Ni and 1.7 eV on Mn)", "starting_structure": "a calculated one from the Alexandria database"}, "values": {"band_gap_eV": 1.97, "gap_type": "between opposite spins", "valence_top_at": "Γ", "conduction_bottom_at": "zone-boundary point k = (0, 0.5, 1)", "least_direct_gap_eV": 2.79, "least_direct_gap_at": "zone-boundary point k = (0, 0.5, 1)", "sizes_of_the_largest_moments_within_atomic_spheres_μB": {"Mn": 2.65, "Ni": 1.69, "O": 0.1}}, "ground_state": {"method": "r²SCAN+U", "program": "dft", "energy_above_hull_meV_per_atom": 79, "band_gap_eV": 1.02, "magnetic_order": "ferrimagnetic", "kind_of_order_is_decided_in_this_method": false}, "notes_on_the_results": {"notes": ["The valence top is in the majority spin, and the conduction bottom in the other.", "The remaining notes are on the crystal's structure and ground state.", "The magnetic order is undecided, since the lowest states are too close to rank with confidence."]}, "run_times": {"this_property": ["HSE06 single point with band energies (10 atoms, 98 k-points, bands at 3 k-points, spin-polarised): 45 s on 16 vCPUs (AMD EPYC)."]}}